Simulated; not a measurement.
{"formula": "Cu3PS4", "space_group": "Pmn2_1", "property": "barrier to an ion's migration", "of": {"ion": "Cu", "charge": 1, "mechanism": "interstitial", "path": "the easiest that leads in all three directions"}, "method": {"name": "r²SCAN in a supercell, on paths from nudged elastic bands in the learned potential PET-MAD", "program": "The DFT code, with UPET 0.3.1 and ASE 3.30 for the paths", "known_error": "For insulators' own interstitials we have compared only four barriers with measurements, and plain r²SCAN was 0.2 to 0.4 eV too low for F in three fluorites, and 0.06 for Ag in AgBr."}, "notes": ["The barrier is the least energy, above the lowest form of one isolated interstitial, at which the hops that were found join into one network in three directions. The energy to make the interstitial, its binding to other defects, and zero-point motion are left out.", "The supercell has 64 atoms and repeats every 11.3 Å, with the crystal's lattice held. The interstitial is made by adding Cu⁺, against a uniform background charge, so no polaron goes with it.", "The potential's own values, the hops' lengths and the size corrections come from structures that the learned potential PET-MAD relaxed and DFT didn't. The potential was trained on r²SCAN, and has no notion of charge.", "Each energy has its own size correction, for the strain between the defect and its periodic copies, which the potential finds in a cell of 256 atoms.", "The ions may move in turn, so at the saddle the one that moves farthest needn't be in the bottleneck.", "An element's sites are numbered in the order in which the structure lists them.", "Fixed settings of the search for hops, unless a run says otherwise: BFGS relaxes the defect's forms to 0.015 eV/Å or for 150 steps, whichever comes first. A band starts with 5 to 9 images between its ends, and has springs of 1 eV/Å² and the improved tangent. FIRE moves it to 0.3 eV/Å or for 25 steps, and then, with its top image climbing and looser limits for the others, to 0.04 eV/Å or for 80 steps. A band that passes a resting place is split there. A top image that hasn't settled is then moved on its own, by BFGS. A hop is given up if its ends relax to other places, if over 0.12 eV/Å is left on its top image, or if an atom jumps over 2.2 Å between images. In a larger cell BFGS relaxes each form and saddle to 0.01 eV/Å or for 110 steps, with a saddle kept from moving along its band. Any band still running 120 minutes into the search is stopped, and so is any relaxation at 180 minutes.", "Fixed settings of DFT's correction of a hop: it takes up to 10 quasi-Newton steps, which start from the potential's force constants and move no atom over 0.2 Å. They end once the next is predicted to change the energy by under 0.02 eV, or 0.06 after the last that is allowed, and that change is added. A saddle whose first forces reach 0.15 eV/Å (rms) is also tested by a step off it, if any step is left.", "The remaining notes are on the crystal's structure and ground state.", "r²SCAN puts Cu's and Ag's filled d levels too high, so such a compound's gap is typically 0.6 to 1.1 eV too narrow, and can close."], "caution": "Some of these results are doubtful; see the notes after them.", "values": {"barrier_in_all_three_directions_eV": 0.21, "hops_calculated_in_DFT": [{"between": "form A and form C", "atoms_move_by_Å": [1.49, 1.16], "saddle_above_the_lowest_form_eV": 0.13}, {"between": "form A and form C", "atoms_move_by_Å": [1.73, 1.35], "saddle_above_the_lowest_form_eV": 0.17}, {"between": "form C and form D", "atoms_move_by_Å": [3.32, 1.49], "saddle_above_the_lowest_form_eV": 0.19}, {"between": "form B and form B", "atoms_move_by_Å": [1.92, 1.92], "saddle_above_the_lowest_form_eV": 0.19}, {"between": "form B and form D", "length_Å": 1.38, "saddle_above_the_lowest_form_eV": 0.2}, {"between": "form B and form B", "atoms_move_by_Å": [3.18, 1.92], "saddle_above_the_lowest_form_eV": 0.21}, {"between": "form B and form B", "length_Å": 3.12, "saddle_above_the_lowest_form_eV": 0.21}, {"between": "form B and form C", "atoms_move_by_Å": [2.68, 1.92, 1.49], "saddle_above_the_lowest_form_eV": 0.25}, {"between": "form B and form C", "atoms_move_by_Å": [2.47, 1.92, 1.35], "saddle_above_the_lowest_form_eV": 0.25}], "energy_above_the_lowest_form_eV": {"form A": 0.0, "form B": 0.12, "form C": 0.13, "form D": 0.15}, "neighbours_of_the_ion_that_moves_farthest": {"at_the_limiting_saddle": "3 S at 2.29 to 2.52 Å and 1 P at 2.46 Å", "nearest_other_atom_there": "Cu at 2.42 Å", "nearest_S_there_had_they_not_moved": "2.16 to 2.54 Å"}, "size_correction_in_the_barrier_eV": -0.02, "by_the_learned_potential_alone": {"barrier_in_all_three_directions_eV": 0.18, "energies_along_the_limiting_hop_without_size_correction_eV": [0.02, 0.11, 0.19, 0.14, 0.11, 0.18, 0.15, 0.06, 0.02], "limiting_hop_bows_by_Å": 0.7}}, "structure": {"cell": {"a": 7.22, "b": 6.291, "c": 6.038}, "sites": [["Cu", "2a", 0, 0.1514, 0], ["Cu", "4b", 0.2471, 0.3248, 0.4924], ["P", "2a", 0, 0.8256, 0.5027], ["S", "2a", 0, 0.1355, 0.6231], ["S", "2a", 0, 0.8213, 0.158], ["S", "4b", 0.2372, 0.668, 0.6183]], "relaxed_in": "r²SCAN", "starting_structure": "a measured one from the Crystallography Open Database"}, "ground_state": {"method": "r²SCAN", "program": "dft", "energy_above_hull_meV_per_atom": 0, "magnetic_order": "none"}, "notes_on_the_results": {"notes": ["As the potential relaxes it, without DFT, the interstitial can rest in several forms. Form A is at (0.00, 0.48, 0.80), with 3 S at 2.41 to 2.47 Å, 2 more S at 2.86 Å and 1 P at 2.95 Å. Form B, which is 0.01 eV lower, is at (0.20, 0.03, 0.16), with 3 S at 2.18 to 2.44 Å and 2 P at 2.70 to 2.97 Å. Form C, which is 0.02 eV higher, is a pair of Cu atoms 2.43 Å apart, in place of one on a site of Cu2. Form D, which is 0.02 eV higher, is at (0.10, 0.16, 0.29), with 3 S at 2.16 to 2.45 Å and 1 P at 2.73 Å.", "The path passes a resting place that DFT didn't calculate, and that the potential, on a structure that it alone relaxed, puts within 0.11 eV of the lowest form. If DFT had it lower than that form, the barrier would be higher by the difference.", "In the potential, and before any correction for the cell's size, the limiting hop has a resting place on the way, 0.08 eV below the saddle.", "On the potential's interstitial and saddle, r²SCAN found forces of 0.07 eV/Å (rms). Relaxing them in r²SCAN moved atoms by up to 0.15 Å. That took 1 step for the interstitial and 1 step for the saddle.", "The easiest path, which crosses the crystal in the ac plane, takes 0.17 eV, by a calculation that rests partly on structures which only the potential relaxed.", "In the supercell the potential has 0.08 eV for the saddle that limits its own easiest path, and on the same structures, with no atom moved, a second potential, PET-OMat, has 0.12 eV.", "The search follows a limited number of forms and hops, and can miss a lower path. Of 40 candidate hops, 30 were followed to a saddle, and 9 of those proved to be several hops in a row."]}, "run_times": {"this_property": ["The learned potential PET-MAD, relaxations and nudged elastic bands for an interstitial's hops (65 atoms, at least 30 paths, minima and saddles relaxed again with 257 atoms): 31 min on 16 vCPUs (Intel Xeon).", "The learned potential PET-MAD, finite-difference Hessian to precondition DFT's steps, 13 runs (65 atoms): 41 to 63 s each on 4 vCPUs (AMD EPYC), summing to 12 min.", "r²SCAN single point, 26 runs (65 atoms, 1 k-point, charged cell): 14 to 42 s each on 4 vCPUs, summing to 12 min.", "Together these used 9.9 vCPU-hours."]}}